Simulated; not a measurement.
{"formula": "MnFe2CoP2", "space_group": "Pmc2_1", "property": "plasma frequency and Fermi velocity", "method": {"name": "r²SCAN", "program": "The DFT code and BoltzTraP2 26.3.1", "known_error": "In our tests on 28 metals, its plasma frequencies missed the measured ones by 13% in the median and were mostly too high, most of all in the magnets Fe and FeSn, at 1.7 and 2.6 times the measured."}, "notes": ["BoltzTraP2 interpolated the bands from 252 irreducible k-points. The sums over the Fermi surface are at 300 K, without spin–orbit coupling. The plasma frequency is Drude's, unscreened. All electrons are taken to have one mean free path λ, which isn't calculated. Correlations that make electrons heavier are left out.", "These are the figures of the magnetic order that is given, and can change much with that order.", "The remaining notes are on the crystal's structure and ground state.", "r²SCAN can give a metal moments that are too large, or that the real one lacks, and can choose the wrong order."], "structure": {"cell": {"a": 3.437, "b": 6.572, "c": 5.936}, "sites": [["Mn", "2a", 0, 0.0848, 0], ["Fe", "2b", 0.5, 0.1872, 0.3345], ["Fe", "2b", 0.5, 0.4168, 0.9493], ["Co", "2a", 0, 0.3179, 0.6212], ["P", "2a", 0, 0.3758, 0.2509], ["P", "2b", 0.5, 0.1235, 0.7038]], "relaxed_in": "r²SCAN", "starting_structure": "a calculated one, made by putting other elements into a structure from the Materials Project or the Crystallography Open Database and relaxing it with the learned potential PET-OMat"}, "values": {"plasma_frequency_eV": 1.54, "rms_fermi_velocity_1e5_m_per_s": 2.48, "resistivity_times_mean_free_path_1e-16_ohm_m2": 56.7, "lowest_plasma_frequency_eV": 1.39, "highest_plasma_frequency_eV": 1.73, "resistivity_times_mean_free_path_along_best_axis_1e-16_ohm_m2": 43.9, "resistivity_times_mean_free_path_along_worst_axis_1e-16_ohm_m2": 70.4, "spin_polarisation_of_current_percent": 45}, "ground_state": {"method": "r²SCAN", "program": "dft", "energy_above_hull_meV_per_atom": 0, "magnetic_order": "ferromagnetic"}, "notes_on_the_results": {"notes": ["The plasma frequency is 1.73 eV along c, 1.47 along a and 1.39 along b, with a root mean square of 1.54.", "The resistivity times λ is 43.9 × 10⁻¹⁶ Ω m² along c, 62.8 along a and 70.4 along b, with a harmonic mean of 56.7.", "The mean plasma frequency is 1.31 eV for the majority spin and 0.80 eV for the minority spin, which add in squares. In these sums the two spins have 0.06 and 0.10 states per eV and atom, with root-mean-square velocities of 3.42 and 1.65 × 10⁵ m/s. With one relaxation time, the current's spin polarisation is 45%, in favour of the majority spin."]}, "run_times": {"this_property": ["r²SCAN single point with band energies, 3 runs (12 atoms, 660 k-points, spin-polarised): from 25 s (bands at 105 k-points) to 60 s (bands at 320 k-points) on 16 vCPUs (AMD EPYC), summing to 2.1 min.", "BoltzTraP2, band interpolation and Boltzmann transport, 2 runs (12 atoms): 5 s (12 bands, 105 irreducible k-points) and 5 s (13 bands, 252 irreducible k-points) on 4 vCPUs (AMD EPYC).", "Together these used 35 vCPU-minutes."]}}